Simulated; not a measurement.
{"formula": "Rb3La(PO4)2", "space_group": "P-3m1", "property": "Bader charges", "method": {"name": "r²SCAN, with Bader's analysis of the density", "program": "our DFT code", "known_error": "In our tests on over 100 crystals, our DFT code's and VASP's mean charges of an element differed by 0.01 e in the median, and by about 0.3 e at most, in perchlorates, where our DFT code's match a calculation with all the electrons."}, "notes": ["A Bader charge is not an oxidation state: in a salt it's usually smaller, and in an alloy it also counts how the atoms share the space.", "Our own script averages the atoms' charges, and gives any maximum of the density on a bond between two like atoms of a non-metal or metalloid to those atoms.", "The remaining notes are on the crystal's structure and ground state.", "The gap in r²SCAN is typically 20 to 30% too narrow, by our tests."], "structure": {"cell": {"a": 5.87, "c": 8.147}, "sites": [["Rb", "1a", 0, 0, 0], ["Rb", "2d", "1/3", "2/3", 0.2566], ["La", "1b", 0, 0, 0.5], ["P", "2d", "1/3", "2/3", 0.7414], ["O", "2d", "1/3", "2/3", 0.9267], ["O", "6i", 0.1901, 0.8099, 0.6733]], "relaxed_in": "r²SCAN", "starting_structure": "a calculated one, made by putting other elements into a structure from the Materials Project or the Crystallography Open Database and relaxing it with the learned potential PET-OMat"}, "values": {"mean_charges_e": {"Rb": 0.88, "La": 2.27, "P": 3.85, "O": -1.58}, "mean_basin_volumes_Å3": {"Rb": 26.0, "La": 18.7, "P": 2.8, "O": 17.6}}, "ground_state": {"method": "r²SCAN", "program": "our DFT code", "energy_above_hull_meV_per_atom": 42, "magnetic_order": "none"}, "notes_on_the_results": {"notes": ["The remaining notes are on the crystal's structure and ground state.", "The crystal lies 42 meV per atom above another structure of this formula, one built by analogy with a form of K₃LaP₂O₈, in space group P2_1/m."]}, "run_times": {"this_property": ["Our DFT code, r²SCAN single point with Bader charges (14 atoms, 240 k-points): 12 s on 4 vCPUs (AMD EPYC)."]}}